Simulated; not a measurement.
{"formula": "Mg3HgSe4", "space_group": "P-43m", "property": "point defect", "of": {"defect": "Hg on Mg's site"}, "method": {"name": "r²SCAN+rVV10 supercell at one k-point, searched from several starting structures in PBEsol, corrected for its size, and set against HSE06's band edges", "program": "VASP 6.6.1, with our DFT code for the band edges and the permittivity, and pydefect 0.10.1 for the correction"}, "notes": ["Charges from +2 to −2 were calculated, in a supercell of 48 atoms whose images lie 10.4 Å apart. There, at one mean-value k-point, away from Γ, VASP relaxed 14 defect structures with PBEsol, and then, with r²SCAN+rVV10, the best at each charge that the defect held. A relaxation stops, often at its first step in the second functional, once it is predicted to gain under 4 meV more in the first or 8 meV in the second, and that gain is counted. One that runs out of steps may have up to 50 meV left. The size correction (after Kumagai and Oba) uses a static permittivity of 9.2.", "The remaining notes are on the crystal's structure and ground state.", "The gap in r²SCAN+rVV10 is typically 20 to 30% too narrow, by our tests.", "With spin–orbit coupling a gap in r²SCAN+rVV10 is usually too narrow, so it needn't be nearer the real one than the gap without."], "caution": "Some of these results are doubtful; see the notes after them.", "values": {"host_band_gap_eV": 2.33, "stable_charges": [2, 0], "further_charges_may_be_stable": true, "transition_levels": [{"charges": "+2/0", "above_valence_band_eV": 0.13, "below_conduction_band_eV": 2.2}], "formation_energy_with_fermi_level_at_valence_band_top_eV": {"+2": -0.19, "0": 0.07}, "formation_energy_with_fermi_level_in_mid_gap_eV": 0.07, "growth_for_these_energies": {"favours_the_defect": "most", "chemical_potentials_from_elements_at_0_K_eV": {"Hg": -0.44, "Mg": -2.88}, "in_equilibrium_with": ["the phases into which the crystal would decompose, in its place", "solid HgSe from the Materials Project", "solid MgSe from the Materials Project"]}}, "structure": {"cell": {"a": 5.979}, "sites": [["Mg", "3c", 0, 0.5, 0.5], ["Hg", "1a", 0, 0, 0], ["Se", "4e", 0.2575, 0.2575, 0.2575]], "relaxed_in": "r²SCAN+rVV10", "starting_structure": "a calculated one, made by putting other elements into a structure from the Materials Project or the Crystallography Open Database and relaxing it with the learned potential PET-OMat"}, "ground_state": {"method": "r²SCAN+rVV10", "program": "our DFT code", "energy_above_hull_meV_per_atom": 31, "magnetic_order": "none"}, "notes_on_the_results": {"notes": ["Aligned by the mean electrostatic potential, HSE06's valence-band top lies 0.31 eV below r²SCAN+rVV10's, and its conduction-band bottom 0.19 eV above r²SCAN+rVV10's, whose gap is 1.83 eV with the supercell's settings. These values leave out spin–orbit coupling, which narrows the ground state's gap by 0.12 eV. Unless it is said below, a deep level stays put while those edges move, so its depth changes by that edge's shift.", "The level (+2/0) takes more than one electron at once, but there the charge +1 lies 0.01 eV higher with its hole self-trapped (and its self-interaction taken out), so near that a negative U isn't shown.", "At a charge of 0, it has 4 Se at 2.68 Å, where Mg had 4 Se at 2.56 Å. At a charge of +2, it has 4 Se at 2.50 to 3.05 Å, where Mg had 4 Se at 2.56 Å, and lies 1.1 Å off the site, and 2 Se atoms have moved 0.8 to 0.9 Å off their sites, and two Se have formed a bond of 2.44 Å.", "These energies put the crystal 31 meV per atom above its competing phases of other formulas, so it is taken as level with them, which narrows the chemical potentials' range or fixes them.", "That near the valence-band top, and at so high a charge, (+2/0) may not lie in the gap at all, given the error of the correction for the cell's size.", "These further numbers aren't settled. The distortion that traps the hole costs 0.33 eV, so that its light would peak at 1.88 eV.", "With the Fermi level at the valence-band top, the formation energy is −0.05 eV at a charge of +1. By these runs that charge is never stable.", "With the Fermi level less than 0.10 eV above the valence-band top its energy is below zero, so it would form until it had pushed the Fermi level back.", "The level (+2/0) lies inside r²SCAN's own valence band, and would leave the gap if it moved with that edge to HSE06's. An electron that might trap itself beside it wasn't sought. This Hg has no valence electron left to give once the defect's charge is 0, so at +2 the further holes are on the host's atoms. Only the nearest neighbours are listed, so longer bonds may be left out.", "Another form of this crystal is 1 meV per atom lower, so this one may be unstable to a distortion that this supercell can't hold."], "on_the_method": {"known_error": "This sort of defect wasn't checked systematically, but donors' levels deeper than 0.1 eV were 0.4 eV from measured ones on average, and anion vacancies' 0.6 eV; formation energies were 0.5 eV off for Schottky and Frenkel pairs, nearly all in halides, and a like calculation of neutral oxygen vacancies was 0.8 eV off."}}, "run_times": {"this_property": ["Our DFT code, r²SCAN single point, 2 runs (8 atoms): 7 s (54 k-points) and 8 s (256 k-points) on 4 vCPUs.", "Our DFT code, r²SCAN single point with band energies, 2 runs (8 atoms, 54 k-points): 6 s (bands at 2 k-points) and 9 s (bands at 19 k-points) on 4 vCPUs.", "Our DFT code, HSE06 single point (8 atoms, 54 k-points): 16 s on 16 vCPUs (AMD EPYC).", "Our DFT code, r²SCAN single point with band energies (8 atoms, 5×5×5 k-mesh, bands at 4 k-points): 8 s on 4 vCPUs (Intel Xeon 6975P-C).", "Our DFT code, r²SCAN DFPT Γ-point phonons, permittivity and Born charges with their ground state (8 atoms, 5×5×5 k-mesh, further k-points of its own for the field's response): 93 s on 4 vCPUs (Intel Xeon 6975P-C).", "pydefect, finite-size charge corrections, 17 runs: 2 to 4 s each on 4 vCPUs (AMD EPYC), summing to 49 s.", "Its runs, timed or not, include those on the perfect crystal, and any on an element, but not those behind its hull of competing phases."]}}